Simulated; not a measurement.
{"formula": "WMo", "space_group": "Pm-3m", "property": "a calculation that gave no result", "of": {"calculation": "a search for hops corrected by DFT", "settings": {"ion": "Mo", "by": "interstitial", "directions": 1}}, "method": {"name": "a search for hops corrected by DFT, for the crystal as relaxed in r²SCAN", "program": "UPET 0.3.1, and the DFT code"}, "structure": {"cell": {"a": 3.159}, "sites": [["W", "1a", 0, 0, 0], ["Mo", "1b", 0.5, 0.5, 0.5]], "relaxed_in": "r²SCAN", "starting_structure": "a calculated one from the Open Quantum Materials Database"}, "ground_state": {"method": "r²SCAN", "program": "dft", "energy_above_hull_meV_per_atom": 0, "magnetic_order": "none"}, "notes_on_the_results": {"notes": ["No barrier is given for interstitial Mo, since DFT moves the atoms at the two ends of one hop by over a third of its length in all, so one end may have slid into the other. The search ran in the learned potential PET-MAD, in a supercell of 54 atoms that repeats every 9.5 Å, with the crystal's lattice held. The interstitial is neutral, since the crystal is a metal. As the potential relaxes it, without DFT, the interstitial can rest in several forms. Form A is a pair of Mo atoms 2.20 Å apart that share one Mo site. Form B, which is 0.24 eV higher, is at (0.00, 0.38, 0.38), with 2 Mo at 2.27 Å and 4 W at 2.34 to 2.68 Å. In r²SCAN, with the potential's correction for the cell's size, form A is the lowest, and form B is 0.26 eV higher. Energies are counted from the interstitial's lowest form, and the potential's values, with the same correction for the cell's size, are in brackets. Those values, all of the potential's other figures below and the lengths of the hops come from structures that the potential relaxed and DFT didn't. The interstitial's hop calculated in r²SCAN is one from form A to form B, in which 2 atoms move together, by 1.09 and 0.97 Å, with its saddle at 0.34 eV (0.32). The potential's own energies, on structures that it relaxed and DFT didn't, give 0.32 eV. Taken as they stand, DFT's give a path in all three directions at 0.34 eV, which includes −0.03 eV for the cell's size, from structures that the potential relaxed and DFT didn't. That figure fails a check, so it may be far off, and doesn't count as a value. As the potential relaxes it, form B has equivalent places 0.7 Å apart, which the search counts as one. No saddle was sought for the step between them, so if the path needs that step, the barrier may be higher. In the supercell the potential has 0.33 eV for the saddle that limits its own easiest path, and on the same structures, with no atom moved, a second potential, PET-OMat, has 0.34 eV."]}, "run_times": {"this_calculation": ["The learned potential PET-MAD, relaxations and nudged elastic bands for an interstitial's hops, then single points of the smaller cell in PET-OMat (55 atoms, at least 2 paths, minima and saddles relaxed again with 217 atoms): 8.4 min on 16 vCPUs (AMD EPYC).", "The learned potential PET-MAD, finite-difference Hessian to precondition DFT's steps, 3 runs (55 atoms): 48 to 52 s each on 4 vCPUs (AMD EPYC), summing to 2.5 min.", "r²SCAN single point, 11 runs (55 atoms, 54 k-points): 35 s to 3.9 min each on 16 vCPUs, summing to 19 min.", "Together these used 7.4 vCPU-hours."]}}